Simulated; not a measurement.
{"material": "amorphous Ga₅₂Ge₂₈Si₂₀ oxide", "nominal_atomic_percent": {"Ga": 18.98, "Ge": 10.22, "O": 63.5, "Si": 7.3}, "how_its_cells_were_made": "The learned potential PET-MAD-S 1.6 cooled 6 melts of about 100 atoms (starting temperature 3700 to 4300 K) at 81 to 94 K/ps, with its pressure corrected to DFT's, to 45% of their starting temperature, and then to 300 K in a few ps. VASP, in r²SCAN+rVV10 without spin, then relaxed each glass's atoms and volume at 0 K. Springs kept the hot anions from pairing. So fast a quench leaves more disorder than a real glass has, and the composition may really crystallise or unmix.", "cell": "Number 5 of 6. One cell's values scatter about the glass's.", "atoms_in_the_cell": {"Ga": 18, "Ge": 10, "O": 61, "Si": 7}, "structure": {"method": "A learned potential's quench, last relaxed in r²SCAN+rVV10 by our DFT code.", "cubic_cell_side_angstrom": 11.099, "positions_angstrom": {"Ga": [[1.38, 2.36, 9.07], [1.13, 10.33, 7.22], [0.09, 10.3, 4.56], [1.82, 4.78, 7.72], [3.01, 9.01, 4.49], [11.01, 0.15, 9.97], [1.05, 7.47, 2.16], [1.29, 2.1, 3.08], [4.74, 6.05, 5.56], [6.05, 0.17, 6.72], [2.34, 10.56, 2.29], [7.94, 4.42, 0.85], [8.15, 6.8, 9.86], [9.64, 4.14, 9.02], [5.45, 6.08, 0.48], [5.92, 9.14, 10.67], [6.21, 7.8, 2.56], [9.35, 10.07, 7.35]], "Ge": [[3.79, 3.27, 4.33], [4.11, 4.18, 9.99], [3.4, 1.61, 0.58], [2.0, 6.06, 4.89], [7.68, 10.83, 1.46], [4.2, 2.57, 7.4], [1.56, 5.91, 10.7], [10.96, 3.24, 0.68], [6.29, 4.67, 3.36], [10.89, 8.37, 9.67]], "O": [[7.37, 6.09, 0.27], [10.93, 9.1, 8.02], [5.11, 1.43, 0.41], [9.18, 10.31, 2.13], [0.56, 6.78, 9.54], [6.19, 10.52, 2.37], [2.64, 5.2, 9.43], [10.9, 2.8, 2.33], [0.92, 0.27, 3.23], [0.46, 9.67, 10.64], [4.58, 10.03, 9.86], [2.83, 10.03, 7.74], [3.86, 7.84, 8.61], [5.27, 8.66, 3.93], [2.13, 8.83, 2.84], [7.41, 10.0, 11.09], [10.46, 7.92, 1.71], [10.58, 10.92, 6.22], [4.65, 0.92, 7.53], [4.23, 4.68, 0.53], [5.51, 9.53, 7.46], [6.98, 1.28, 9.62], [3.43, 5.03, 4.49], [1.62, 9.73, 5.46], [2.67, 0.03, 0.64], [6.73, 8.03, 9.26], [9.35, 0.02, 9.07], [2.94, 2.61, 10.25], [9.26, 8.18, 10.1], [5.01, 3.38, 8.72], [7.97, 8.04, 2.72], [1.0, 6.27, 3.54], [2.15, 7.02, 0.75], [8.06, 8.8, 7.01], [9.0, 2.57, 8.42], [5.39, 7.94, 0.84], [1.14, 5.61, 6.31], [6.09, 11.06, 4.95], [3.27, 7.35, 5.25], [3.77, 10.64, 3.66], [0.95, 0.67, 8.51], [6.68, 3.52, 11.0], [5.19, 5.8, 9.58], [2.48, 2.99, 7.6], [5.87, 7.01, 7.13], [0.26, 1.87, 10.69], [6.29, 5.45, 4.92], [2.21, 2.6, 4.58], [10.11, 8.96, 4.1], [1.03, 4.52, 0.49], [4.73, 3.05, 5.82], [5.15, 3.3, 3.23], [7.8, 4.24, 2.65], [2.82, 2.33, 2.05], [3.9, 5.53, 7.2], [5.63, 6.03, 2.42], [0.38, 3.93, 8.71], [9.51, 3.95, 11.05], [8.71, 5.59, 8.68], [7.77, 0.45, 7.27], [7.69, 1.43, 1.07]], "Si": [[5.4, 10.3, 3.75], [8.26, 1.2, 8.65], [6.58, 1.93, 11.06], [4.07, 9.45, 8.47], [6.7, 8.36, 7.66], [9.42, 8.74, 2.65], [4.68, 6.52, 8.24]]}}, "density": {"method": "The volume that VASP's r²SCAN+rVV10 gave after the learned potential's quench.", "known_error": "It was 4% from the measured density (root mean square) in 45 oxide glasses and dense films.", "g_per_cm3": 3.83}, "thermal_conductivity": {"method": "Calculated by the harmonic theory of Allen and Feldman, in r²SCAN+rVV10 without spin, by our plane-wave PAW DFT code. That relaxed the cell's atoms again at its volume, to 0.003 eV/Å, and found its force constants by perturbation theory, at 500 eV and Γ. They were interpolated to 4×4×4 wavevectors, with the long-ranged forces of the Born charges. A mode's diffusivity sums its couplings to the others by the heat flux, and we gave that sum's delta function a Gaussian's standard deviation of 1.3 meV, which is four spacings of the lower half of the modes. The modes have Bose–Einstein statistics, and the structure is frozen at every temperature. Anharmonicity, the long free paths of sound waves, any electrons' heat and a film's interfaces are left out.", "known_error": "It usually reads low, and it failed its check on films. For about 55 bulk oxide glasses at room temperature, it gave a median 0.8 of the measured value, and 0.65 to 1.1 for eight in ten. About a quarter of those were measured as diffusivities, which we multiplied by our own heat capacities. For 19 oxide and nitride films the median was 0.8 too, but that range was 0.5 to 1.6, and it predicted the changes between one laboratory's films no better than assuming none. In–Zn and In–Ga–Zn oxides read 0.45 to 0.75, and no oxide of Hf or Zr could be checked. Other temperatures are nearly unchecked, and the cold values can be much lower still, as Si₃N₄'s was at 100 K.", "cautions": ["Some of these results are doubtful; see the notes after them."], "at_300_k_w_per_m_k": 0.594, "along_x_y_and_z_at_300_k_w_per_m_k": [0.615, 0.629, 0.539], "by_temperature_w_per_m_k": {"100 K": 0.363, "150 K": 0.461, "200 K": 0.522, "250 K": 0.564, "300 K": 0.594, "400 K": 0.635, "500 K": 0.659, "600 K": 0.674}, "notes_on_the_results": {"cautions": ["In this cell, some interpolated modes away from Γ are imaginary, and are left out."]}}, "dielectric_response": {"method": "Perturbation theory in r²SCAN+rVV10 by our DFT code, on a shifted 2×2×2 mesh, with the ions' part from the harmonic modes at Γ. One soft mode can dominate that part in a cell.", "known_error": "These weren't themselves checked against measurements. In 356 oxide cells both constants were a median 2% above those of a method in VASP, whose static constant erred by about 25% against measured oxides. That one was 1.6 to 1.8 times too high for five of nine films with much La or Zr, and only 0.4 to 0.6 of the four highest measured constants, those of Nb₂O₅, SrTa₂O₆, LaLuO₃ and a bismuth borate.", "electronic_dielectric_constant": 2.79, "static_dielectric_constant": 7.47, "mean_born_charges_e": {"Ga": 2.82, "Ge": 3.25, "O": -1.73, "Si": 3.2}}, "run_times": ["r²SCAN+rVV10 relaxation, perturbation theory with a field and Allen–Feldman sums in our DFT code (96 atoms): 508 s on 16 vCPUs (AMD EPYC)."]}